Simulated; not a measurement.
{"formula": "Ni3Sn2", "space_group": "Pnma", "property": "plasma frequency and Fermi velocity", "method": {"name": "r²SCAN", "program": "The DFT code and BoltzTraP2 26.3.1", "known_error": "In our tests on 28 metals, its plasma frequencies missed the measured ones by 13% in the median and were mostly too high, most of all in the magnets Fe and FeSn, at 1.7 and 2.6 times the measured."}, "notes": ["BoltzTraP2 interpolated the bands from 2106 irreducible k-points. The sums over the Fermi surface are at 300 K, without spin–orbit coupling. The plasma frequency is Drude's, unscreened. All electrons are taken to have one mean free path λ, which isn't calculated. Correlations that make electrons heavier are left out."], "caution": "Some of these results are doubtful; see the notes after them.", "structure": {"cell": {"a": 7.095, "b": 5.16, "c": 8.114}, "sites": [["Ni", "4c", 0.0923, 0.25, 0.1277], ["Ni", "8d", 0.2356, 0.5041, 0.876], ["Sn", "4c", 0.4039, 0.25, 0.6406], ["Sn", "4c", 0.4395, 0.25, 0.0962]], "relaxed_in": "r²SCAN", "starting_structure": "a calculated one from the Materials Project"}, "values": {"plasma_frequency_eV": 3.55, "rms_fermi_velocity_1e5_m_per_s": 3.49, "resistivity_times_mean_free_path_1e-16_ohm_m2": 15.0, "lowest_plasma_frequency_eV": 2.95, "highest_plasma_frequency_eV": 4.31, "resistivity_times_mean_free_path_along_best_axis_1e-16_ohm_m2": 11.2, "resistivity_times_mean_free_path_along_worst_axis_1e-16_ohm_m2": 19.8}, "ground_state": {"method": "r²SCAN", "program": "dft", "energy_above_hull_meV_per_atom": 0, "magnetic_order": "none"}, "notes_on_the_results": {"notes": ["The plasma frequency is 4.31 eV along a, 3.24 along b and 2.95 along c, with a root mean square of 3.55.", "The resistivity times λ is 11.2 × 10⁻¹⁶ Ω m² along a, 16.6 along b and 19.8 along c, with a harmonic mean of 15.0.", "These figures aren't quite converged: between the two densest k-meshes that were used, the lowest, the middle and the highest plasma frequency differ by 0.06, 0.05 and 0.24 eV, and their root mean square by 4%.", "A check of the slopes at some points suggests that the interpolation makes the plasma frequency about 5% too low.", "The remaining notes are on the crystal's structure and ground state.", "Learned potentials relaxed some other structures of this formula and put them higher, and DFT didn't calculate them, so one may still be lower."]}, "run_times": {"this_property": ["r²SCAN single point with band energies, 13 runs (20 atoms, 160 k-points): from 16 s (bands at 60 k-points) to 74 s (bands at 526 k-points) on 16 vCPUs (AMD EPYC), summing to 11 min.", "BoltzTraP2, band interpolation and Boltzmann transport, 5 runs (20 atoms, 9 bands): from 3 s (60 irreducible k-points) to 34 s (2,106 irreducible k-points) on 4 vCPUs (AMD EPYC), summing to 55 s.", "Together these used 3.0 vCPU-hours."]}}